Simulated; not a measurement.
{"material": "amorphous SiO₂/largely crystalline HfO₂ with an oxide layer of 75% Sn and 25% Lu", "family": "dipole layers between amorphous silica and largely crystalline hafnia", "design": {"dopant": "Lu", "codopant": "Sn", "share": 75}, "added_cations_1e14_per_cm2": {"Lu": 1.81, "Sn": 5.44}, "method": "Learned potentials made this structure. NEP89 quenched the two films, and PET-MAD relaxed them, and then, with every mass set to 25 u, melted the middle of the stack at 5000 K, held it at 3200 K for 4.5 ps, cooled it to 1400 K in 9 ps and then to 100 K, and relaxed it. r²SCAN at 500 eV (PAW, Γ point, dipole correction) then relaxed it for up to 12 steps, towards 0.12 eV/Å. Atoms tagged 0 stayed where the potentials put them, and those tagged 2 moved as one body. The undoped stacks' and crystalline oxides' values were calculated beforehand in the DFT code, with the same PAW files. A threshold shift is the vacuum step of a blank, which is the same stack with a layer of HfO₂, less this stack's.", "check_against_measurements": "This method missed its check: for six elements, differences between mean shifts were 0.32 V off, where 0.25 was allowed and predicting no change gives 0.44. That supports a large change's direction, and not its size. The other quantities are unchecked. No measured shift was compared for Lu. No measured shift was compared for Sn.", "limits": "There is no silicon channel, gate metal or fixed charge, and the layer was put at the interface by hand. The potentials have no explicit long-range electrostatics. PET-MAD's energies favour large dipoles more than r²SCAN's do, so it probably exaggerates differences between layers. The slab's free faces can set its gap. The melt's height is fixed by an assumed volume for each oxide, which the added thickness mostly repeats.", "note": "This is one small glass. Its step scatters from glass to glass by 0.6 to 1.2 V, depending on the layer, so only the mean of many is a prediction. A state's shares are as the DFT code divides it among the atoms, and another division would give other shares.", "zero_of_the_shifts": "The blank only adds HfO₂ to HfO₂, which should shift nothing, yet its vacuum step lies 0.26 ± 0.05 V from that of the stack with no layer, for an unknown cause. So the zero of these shifts is unsure by about that much, and those from the blank were mostly more negative than the measured ones. This layer's mean shift is negative from the blank and positive from the stack with no layer, so the calculation doesn't show which way it moves a threshold.", "threshold_shift_of_all_cells_V": {"mean": -0.09, "standard_error": 0.071, "cells": 122, "mean_from_the_stack_with_no_layer": 0.162}, "r2SCAN": {"vacuum_step_hafnia_less_silica_eV": -1.017, "slab_gap_eV": 2.452, "highest_filled_state_shares": {"Si": 0.02, "O": 0.47, "Hf": 0.0, "Sn": 0.5, "Lu": 0.0}, "lowest_empty_state_shares": {"Si": 0.03, "O": 0.63, "Hf": 0.03, "Sn": 0.3, "Lu": 0.01}, "threshold_shift_V": -0.9, "largest_force_left_eV_per_angstrom": 0.146, "dopants": {"Lu": {"effective_coordination_number": 4.85, "oxygen_bond_angstrom": 2.194, "share_of_its_oxygens_on_Si": 0.6, "share_of_its_oxygens_on_Hf": 0.4}, "Sn": {"effective_coordination_number": 4.52, "oxygen_bond_angstrom": 2.04, "share_of_its_oxygens_on_Si": 0.39, "share_of_its_oxygens_on_Hf": 0.48}}, "Si_O_Si_bridges": 39, "oxygens_on_one_Si": 18, "O_O_bonds": 1}, "structure_from_the_learned_potentials": {"cell_angstrom": [10.5, 10.5, 29.0], "elements": "Si Si O O Si O Si O O O O O Si O O O Si O O O O Si O O Si O O O O O Si O O O O O O Si O O Si O O O Si O O O O O O Si O Si O O O Si O Si Si O Si Si Si Si Si O Si O Si O O O O Hf O Hf O O Hf O O Hf Hf Hf O Hf Hf O Hf O O O O O O O O Hf Hf O O O Hf Hf O Hf O O O O O Hf O O Hf Hf O O O Hf O O O O O Hf O O O Hf Hf O O O O Hf Hf Hf O O O O O O O O O Sn O Lu O Lu Sn O O O O O Sn O Sn Sn O O Sn", "tags": "11101100101010010100111100111001100011101110011100100000011110100000011022212222111112112111122221212221221222112112221111211121112221221121212111111111111111111111111", "positions_angstrom": [[0.714, 6.802, 12.587], [0.195, 1.936, 11.952], [8.463, 9.63, 10.992], [8.092, 8.083, 7.737], [0.11, 2.282, 9.004], [9.777, 7.592, 12.385], [3.524, 4.917, 7.763], [3.116, 3.634, 6.818], [9.981, 0.791, 9.345], [4.098, 6.416, 5.271], [4.063, 3.303, 11.297], [0.769, 2.7, 5.842], [8.767, 0.635, 10.448], [2.774, 8.664, 6.241], [2.64, 6.227, 7.404], [8.646, 8.017, 15.244], [5.498, 5.743, 5.903], [0.424, 2.793, 10.551], [1.29, 6.825, 5.315], [4.812, 10.078, 5.835], [2.974, 7.616, 9.635], [4.91, 4.659, 11.619], [9.729, 7.705, 9.849], [5.205, 2.086, 9.269], [6.309, 0.128, 6.029], [5.06, 5.32, 7.41], [9.275, 0.139, 15.152], [3.906, 5.938, 11.621], [3.152, 4.971, 9.373], [6.863, 2.955, 7.472], [2.055, 2.389, 6.798], [7.576, 1.427, 9.731], [1.361, 6.199, 11.204], [10.346, 6.828, 7.656], [1.585, 2.335, 8.356], [8.13, 5.674, 8.75], [1.052, 0.599, 12.226], [7.732, 6.736, 15.334], [3.328, 0.832, 10.56], [6.619, 6.899, 5.847], [0.532, 2.766, 17.35], [9.127, 1.475, 11.807], [7.522, 7.108, 10.967], [3.594, 10.123, 8.27], [2.75, 7.057, 6.01], [8.488, 4.723, 11.496], [6.088, 4.908, 10.526], [5.355, 4.406, 13.181], [6.418, 1.572, 5.27], [9.166, 7.465, 5.415], [2.934, 2.569, 14.318], [3.431, 10.082, 6.664], [10.021, 4.987, 5.905], [7.791, 7.989, 6.13], [2.642, 0.963, 6.3], [6.151, 4.342, 5.296], [6.517, 0.387, 7.614], [2.792, 6.175, 10.441], [2.519, 8.803, 10.393], [3.7, 9.888, 9.86], [4.579, 1.858, 10.75], [9.66, 3.036, 7.825], [7.6, 5.525, 10.418], [9.029, 7.041, 8.577], [10.364, 6.546, 6.045], [6.956, 3.012, 5.839], [6.589, 1.735, 8.5], [8.534, 3.008, 5.443], [9.867, 3.431, 6.25], [0.659, 3.837, 16.129], [8.839, 8.05, 11.138], [7.341, 9.453, 5.577], [6.015, 7.537, 23.724], [8.407, 9.286, 21.717], [3.207, 0.536, 23.671], [0.442, 7.309, 18.459], [5.686, 2.286, 21.913], [9.824, 0.533, 22.202], [6.014, 0.537, 23.724], [3.157, 9.287, 21.714], [7.418, 4.057, 16.703], [6.566, 6.75, 14.187], [1.019, 1.308, 16.794], [8.439, 2.334, 19.512], [7.688, 0.97, 15.915], [7.158, 9.286, 23.301], [6.944, 2.075, 17.564], [5.72, 0.597, 18.422], [4.573, 7.536, 22.197], [1.638, 9.751, 15.294], [8.426, 9.449, 19.445], [6.974, 6.46, 16.771], [9.845, 9.037, 17.893], [5.686, 5.786, 21.912], [3.157, 2.287, 21.715], [0.765, 0.533, 23.727], [3.157, 5.79, 21.715], [3.916, 1.563, 17.728], [8.455, 4.037, 23.676], [8.365, 5.77, 19.589], [1.91, 5.783, 23.302], [6.014, 4.037, 23.726], [0.435, 9.285, 21.914], [2.198, 8.641, 17.628], [7.16, 5.786, 23.302], [1.91, 2.284, 23.302], [4.583, 9.39, 18.046], [7.159, 2.285, 23.302], [0.765, 4.034, 23.73], [3.205, 4.036, 23.67], [7.096, 0.656, 19.849], [4.447, 7.612, 20.026], [8.406, 2.287, 21.718], [3.302, 5.851, 19.542], [0.22, 2.95, 13.231], [3.206, 7.537, 23.673], [9.822, 7.534, 22.202], [4.574, 4.037, 22.198], [4.447, 7.362, 15.933], [1.485, 3.043, 18.654], [3.955, 3.953, 20.012], [3.034, 2.182, 19.547], [0.434, 5.784, 21.915], [2.053, 0.251, 19.082], [5.645, 4.085, 15.832], [9.623, 7.642, 20.079], [0.434, 2.284, 21.917], [10.157, 9.084, 15.918], [2.043, 5.909, 17.957], [9.568, 0.609, 19.986], [0.766, 7.534, 23.727], [1.911, 9.283, 23.301], [9.822, 4.034, 22.203], [7.234, 9.891, 17.611], [8.456, 7.536, 23.677], [8.456, 0.535, 23.675], [4.401, 0.585, 20.098], [2.526, 0.147, 17.069], [4.574, 0.538, 22.199], [5.688, 7.58, 17.986], [5.685, 9.287, 21.911], [9.626, 5.882, 18.142], [8.406, 5.788, 21.717], [2.965, 5.491, 14.879], [9.43, 4.01, 20.183], [0.605, 7.246, 16.165], [7.194, 7.6, 19.307], [1.706, 7.921, 13.235], [8.47, 5.278, 15.23], [5.755, 9.691, 12.43], [6.002, 0.768, 15.048], [8.926, 4.149, 13.476], [5.587, 1.397, 11.957], [4.912, 2.152, 13.933], [2.533, 6.964, 16.298], [8.031, 2.801, 15.128], [3.934, 10.38, 13.392], [1.86, 7.479, 19.95], [5.119, 9.465, 10.449], [9.446, 2.644, 17.735], [1.623, 3.98, 14.431], [0.421, 5.492, 13.558], [2.085, 9.882, 13.355], [5.023, 5.676, 14.829], [4.723, 5.933, 18.198], [7.311, 4.267, 18.767], [3.077, 9.115, 19.653]]}, "structure_after_r2SCAN": {"cell_angstrom": [10.5, 10.5, 29.0], "elements": "Si Si O O Si O Si O O O O O Si O O O Si O O O O Si O O Si O O O O O Si O O O O O O Si O O Si O O O Si O O O O O O Si O Si O O O Si O Si Si O Si Si Si Si Si O Si O Si O O O O Hf O Hf O O Hf O O Hf Hf Hf O Hf Hf O Hf O O O O O O O O Hf Hf O O O Hf Hf O Hf O O O O O Hf O O Hf Hf O O O Hf O O O O O Hf O O O Hf Hf O O O O Hf Hf Hf O O O O O O O O O Sn O Lu O Lu Sn O O O O O Sn O Sn Sn O O Sn", "tags": "11101100101010010100111100111001100011101110011100100000011110100000011022212222111112112111122221212221221222112112221111211121112221221121212111111111111111111111111", "positions_angstrom": [[0.677, 6.804, 12.455], [0.191, 1.919, 11.833], [8.445, 9.648, 10.903], [8.092, 8.083, 7.737], [0.102, 2.288, 8.971], [9.796, 7.692, 12.331], [3.524, 4.917, 7.763], [3.116, 3.634, 6.818], [9.982, 0.794, 9.293], [4.098, 6.416, 5.271], [3.981, 3.44, 11.175], [0.769, 2.7, 5.842], [8.772, 0.646, 10.395], [2.774, 8.664, 6.241], [2.64, 6.227, 7.404], [8.395, 8.386, 14.744], [5.498, 5.743, 5.903], [0.375, 2.85, 10.484], [1.29, 6.825, 5.315], [4.812, 10.078, 5.835], [2.934, 7.738, 9.562], [4.84, 4.797, 11.442], [9.734, 7.725, 9.826], [5.218, 2.103, 9.293], [6.309, 0.128, 6.029], [5.06, 5.32, 7.41], [9.031, 0.538, 14.7], [3.845, 6.09, 11.507], [3.112, 5.012, 9.348], [6.863, 2.955, 7.472], [2.055, 2.389, 6.798], [7.583, 1.467, 9.72], [1.282, 6.283, 11.028], [10.346, 6.828, 7.656], [1.585, 2.335, 8.356], [8.13, 5.674, 8.75], [1.015, 0.541, 11.91], [7.51, 7.085, 14.806], [3.374, 0.876, 10.588], [6.619, 6.899, 5.847], [0.225, 2.949, 16.868], [9.12, 1.477, 11.753], [7.523, 7.126, 10.928], [3.594, 10.123, 8.27], [2.75, 7.057, 6.01], [8.411, 4.699, 11.383], [6.01, 5.015, 10.35], [5.339, 4.645, 12.975], [6.418, 1.572, 5.27], [9.166, 7.465, 5.415], [3.006, 2.65, 14.223], [3.431, 10.082, 6.664], [10.021, 4.987, 5.905], [7.791, 7.989, 6.13], [2.642, 0.963, 6.3], [6.151, 4.342, 5.296], [6.517, 0.387, 7.614], [2.73, 6.272, 10.33], [2.604, 8.906, 10.42], [3.807, 9.97, 9.851], [4.568, 1.976, 10.784], [9.66, 3.036, 7.825], [7.547, 5.556, 10.349], [9.029, 7.041, 8.577], [10.364, 6.546, 6.045], [6.956, 3.012, 5.839], [6.589, 1.735, 8.5], [8.534, 3.008, 5.443], [9.867, 3.431, 6.25], [0.338, 4.042, 15.667], [8.821, 8.088, 11.089], [7.341, 9.453, 5.577], [5.735, 7.918, 23.15], [8.127, 9.667, 21.143], [2.928, 0.917, 23.098], [0.164, 7.623, 17.841], [5.406, 2.668, 21.339], [9.544, 0.914, 21.628], [5.734, 0.918, 23.151], [2.878, 9.668, 21.141], [7.166, 4.508, 16.322], [6.308, 7.133, 13.697], [0.769, 1.538, 16.262], [8.105, 2.652, 19.019], [7.613, 1.339, 15.741], [6.879, 9.667, 22.728], [6.702, 2.552, 17.296], [5.437, 0.98, 17.854], [4.293, 7.918, 21.624], [1.437, 10.048, 14.721], [8.188, 9.802, 18.911], [6.696, 6.814, 16.227], [9.634, 9.388, 17.323], [5.406, 6.167, 21.338], [2.877, 2.669, 21.141], [0.486, 0.914, 23.154], [2.877, 6.171, 21.142], [3.646, 1.966, 17.182], [8.176, 4.418, 23.102], [8.111, 6.177, 19.061], [1.631, 6.165, 22.729], [5.735, 4.419, 23.152], [0.156, 9.666, 21.341], [1.966, 8.974, 17.024], [6.88, 6.167, 22.729], [1.63, 2.665, 22.729], [4.338, 9.768, 17.463], [6.88, 2.666, 22.729], [0.485, 4.416, 23.157], [2.926, 4.417, 23.097], [6.796, 0.965, 19.352], [4.157, 7.996, 19.433], [8.127, 2.668, 21.144], [3.021, 6.196, 18.939], [0.278, 2.897, 13.109], [2.927, 7.918, 23.1], [9.543, 7.915, 21.629], [4.294, 4.418, 21.624], [4.166, 7.702, 15.434], [1.118, 3.304, 18.169], [3.65, 4.318, 19.43], [2.759, 2.532, 18.987], [0.155, 6.165, 21.342], [1.827, 0.583, 18.486], [5.364, 4.444, 15.54], [9.363, 7.992, 19.498], [0.154, 2.666, 21.344], [9.952, 9.454, 15.354], [1.788, 6.255, 17.343], [9.303, 0.991, 19.422], [0.487, 7.915, 23.154], [1.632, 9.664, 22.728], [9.543, 4.415, 21.63], [7.117, 10.298, 17.171], [8.176, 7.918, 23.103], [8.176, 0.916, 23.101], [4.141, 0.994, 19.529], [2.368, 0.464, 16.453], [4.294, 0.919, 21.626], [5.396, 7.949, 17.457], [5.405, 9.668, 21.338], [9.313, 6.208, 17.541], [8.127, 6.169, 21.144], [2.831, 5.628, 14.534], [9.138, 4.366, 19.598], [0.299, 7.566, 15.608], [6.92, 7.981, 18.746], [1.756, 7.823, 13.154], [8.219, 5.607, 14.748], [5.87, 9.874, 12.407], [5.731, 1.062, 15.28], [8.932, 4.178, 13.321], [5.511, 1.606, 12.06], [5.089, 2.627, 14.042], [2.232, 7.311, 15.64], [7.559, 3.097, 14.695], [3.998, 9.97, 13.235], [1.561, 7.818, 19.366], [5.238, 9.572, 10.409], [9.108, 2.788, 17.139], [1.628, 4.007, 14.201], [0.375, 5.466, 13.316], [2.157, 9.794, 12.878], [4.835, 6.033, 14.452], [4.491, 6.278, 17.672], [6.961, 4.765, 18.295], [2.755, 9.441, 19.073]]}, "run_times": ["melt and quench of 2 cells with the learned potential PET-MAD, 64 runs (167 atoms): 2,305 to 6,877 s each on 4 vCPUs (AMD EPYC, Intel Xeon).", "r²SCAN relaxation, 128 runs (167 atoms): 154 to 1,148 s each on 16 vCPUs (AMD EPYC, Intel Xeon).", "HSE06 single point, 4 runs (167 atoms): 559 to 958 s each on 16 vCPUs (AMD EPYC, Intel Xeon)."]}